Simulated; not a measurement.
{"formula": "C14H14O2Se2", "space_group": "P-1", "property": "relaxed structure and formation energy", "method": {"name": "r²SCAN+rVV10", "program": "dft", "known_error": "On molecular and organic crystals with hydrogen in our tests, none with a Hubbard U, it put 14 formation energies 0.1 eV per atom below their measured enthalpies, and made volumes 5% too small, on average. Its competing phases and elements may have used any of our builds. Put on one zero, their energies agreed within 0.13 meV per atom in nine of ten, but about one magnetic run in fifty ended in another state."}, "notes": ["The hull is built from a list of measured and predicted phases of these elements, in the same method. Most of those were relaxed by a learned potential and then loosely by DFT, which in a few left the potential's cell as it was.", "The formation energy leaves out zero-point energy, which matters with so much hydrogen.", "The cohesive energy is relative to free atoms, and not to free molecules.", "An organic compound can lie far above the hull and still keep, since its bonds change only over high barriers.", "The groups are judged by their atoms' distances, and leave out bonds to metals.", "A label such as C1 counts that element's sites, in the structure's order.", "The formation energy is relative to graphite, H₂ molecules, O₂ molecules and trigonal Se.", "Our list of phases has no other structure of this formula, so none was compared.", "In a crystal of molecules, the gap in r²SCAN+rVV10 was typically 35 to 45% narrower than by G₀W₀ in our tests."], "structure": {"cell": {"a": 8.106, "b": 8.801, "c": 9.624, "alpha": 73.21, "beta": 80.54, "gamma": 78.05}, "sites": [["C", "2i", 0.0953, 0.4366, 0.179], ["C", "2i", 0.1062, 0.591, 0.1827], ["C", "2i", 0.1824, 0.3754, 0.0645], ["C", "2i", 0.1846, 0.9479, 0.6181], ["C", "2i", 0.1954, 0.7855, 0.4416], ["C", "2i", 0.2049, 0.683, 0.0711], ["C", "2i", 0.2157, 0.0789, 0.6571], ["C", "2i", 0.2359, 0.9276, 0.4783], ["C", "2i", 0.2822, 0.4673, 0.9514], ["C", "2i", 0.2925, 0.6214, 0.9566], ["C", "2i", 0.2982, 0.1938, 0.5544], ["C", "2i", 0.3231, 0.0424, 0.3773], ["C", "2i", 0.3527, 0.175, 0.4146], ["C", "2i", 0.3745, 0.3982, 0.8295], ["H", "2i", 0.0192, 0.3632, 0.2651], ["H", "2i", 0.0385, 0.6378, 0.2726], ["H", "2i", 0.0809, 0.7491, 0.5104], ["H", "2i", 0.1164, 0.8609, 0.6979], ["H", "2i", 0.1698, 0.8185, 0.328], ["H", "2i", 0.1746, 0.0913, 0.7671], ["H", "2i", 0.216, 0.8033, 0.0728], ["H", "2i", 0.2832, 0.3543, 0.7843], ["H", "2i", 0.3228, 0.2977, 0.5814], ["H", "2i", 0.361, 0.6165, 0.5576], ["H", "2i", 0.3706, 0.6932, 0.8708], ["H", "2i", 0.4183, 0.2637, 0.3348], ["H", "2i", 0.4677, 0.2926, 0.8734], ["H", "2i", 0.4523, 0.5495, 0.3342], ["O", "2i", 0.3318, 0.6519, 0.4566], ["O", "2i", 0.4571, 0.5123, 0.7189], ["Se", "2i", 0.1647, 0.1599, 0.0667], ["Se", "2i", 0.4089, 0.0236, 0.1831]], "relaxed_in": "r²SCAN+rVV10", "before_relaxation": {"source": "a measured one from the Crystallography Open Database", "space_group": "P-1", "cell": {"a": 8.446, "b": 8.9, "c": 9.743, "alpha": 72.9, "beta": 78.95, "gamma": 76.98}, "sites": [["C", "2i", 0.0985, 0.4463, 0.1755], ["C", "2i", 0.1068, 0.5997, 0.1749], ["C", "2i", 0.1863, 0.3806, 0.0648], ["C", "2i", 0.1872, 0.9498, 0.6191], ["C", "2i", 0.1978, 0.7908, 0.4429], ["C", "2i", 0.2027, 0.6875, 0.0639], ["C", "2i", 0.2182, 0.077, 0.6574], ["C", "2i", 0.2363, 0.9309, 0.4788], ["C", "2i", 0.2847, 0.4701, 0.95], ["C", "2i", 0.2922, 0.6232, 0.9523], ["C", "2i", 0.2977, 0.1903, 0.5559], ["C", "2i", 0.3199, 0.0449, 0.3782], ["C", "2i", 0.3495, 0.1736, 0.4161], ["C", "2i", 0.3789, 0.397, 0.8308], ["H", "2i", 0.0322, 0.3854, 0.2521], ["H", "2i", 0.0465, 0.6443, 0.2509], ["H", "2i", 0.0985, 0.7585, 0.5072], ["H", "2i", 0.1313, 0.8735, 0.6897], ["H", "2i", 0.1731, 0.8242, 0.3418], ["H", "2i", 0.1848, 0.0866, 0.7537], ["H", "2i", 0.2079, 0.7931, 0.0634], ["H", "2i", 0.3031, 0.3569, 0.7899], ["H", "2i", 0.3168, 0.279, 0.5816], ["H", "2i", 0.351, 0.626, 0.533], ["H", "2i", 0.359, 0.6849, 0.877], ["H", "2i", 0.4052, 0.2506, 0.3463], ["H", "2i", 0.4625, 0.305, 0.8712], ["H", "2i", 0.478, 0.54, 0.319], ["O", "2i", 0.3288, 0.6566, 0.4583], ["O", "2i", 0.4573, 0.5105, 0.7186], ["Se", "2i", 0.1703, 0.1663, 0.0713], ["Se", "2i", 0.4025, 0.0284, 0.1834]]}}, "values": {"formation_energy_eV_per_atom": -0.115, "energy_above_hull_meV_per_atom": 186, "cohesive_energy_eV_per_atom": 4.86, "band_gap_eV": 2.55, "gap_is_direct": false, "least_direct_gap_eV": 2.59, "density_g_per_cm3": 1.93, "volume_Å3_per_atom": 9.98, "magnetic_order": "none", "covalent_groups_of_non_metals_per_formula_unit": {"C14H14O2Se2": 1}, "dimensions_of_bonding": 0, "is_polar": false, "nearest_neighbours_Å": {"H–O": 0.98, "C–H": 1.08, "C–C": 1.39, "C–Se": 1.92}, "neighbours": {"C1, C2, C4, C6, C7, C10, C11 and C13": "1 H at 1.08 to 1.09 Å and 2 C at 1.39 Å (C–C–C 119 to 122°)", "C3 and C12": "2 C at 1.39 to 1.40 Å (121° apart) and 1 Se at 1.92 to 1.93 Å", "C5 and C14": "2 H at 1.09 to 1.10 Å (106 to 108° apart), 1 O at 1.42 to 1.43 Å and 1 C at 1.50 Å (O–C–C 112 to 113°)", "C8 and C9": "3 C at 1.39 to 1.50 Å", "H1, H2, H3, H4, H5, H6, H7, H8, H9, H11, H12 and H13": "1 C at 1.08 to 1.10 Å", "H10": "1 O at 0.98 Å, facing 1 O at 1.77 Å (O–H···O 164°)", "H14": "1 O at 0.98 Å, facing 1 O at 1.74 Å (O–H···O 165°)", "O1 and O2": "1 H at 0.98 Å and 1 C at 1.42 to 1.43 Å", "Se1 and Se2": "1 C at 1.92 to 1.93 Å and 1 Se at 2.36 Å (C–Se–Se 98°)"}, "lowest_mixture_of_other_formulas": [{"formula": "CH4", "space_group": "I-43m", "share_of_atoms": 0.391, "formation_energy_eV_per_atom": -0.258, "structure_is_from": "the Materials Project"}, {"formula": "C", "share_of_atoms": 0.359}, {"formula": "H2O", "space_group": "R-3", "share_of_atoms": 0.188, "formation_energy_eV_per_atom": -1.067, "structure_is_from": "the Materials Project"}, {"formula": "Se", "share_of_atoms": 0.062}], "energy_above_that_mixture_meV_per_atom": 186}, "measured": ["Measured at 200 K: a = 8.446 Å, b = 8.900 Å, c = 9.743 Å, α = 72.90°, β = 78.95° and γ = 76.98° (Lari et al., Acta Crystallographica C, 2009; COD 2017244). The relaxed volume is 5.4% smaller. In the measured cell, the relaxed fractional coordinates put every atom but H within 0.11 Å of its measured place, and every H within 0.26 Å. A measured place of H is often rough, above all where it was found with X-rays, which hardly see H and put it too near the atom that it is bonded to."], "notes_on_the_results": {"notes": ["DFT reaches this structure both by itself and after a learned potential has taken the relaxation's first steps. No distortion of lower symmetry was looked for, except any that an order of spins or orbitals brings, so the crystal may be unstable against one.", "Its volume ends 5% smaller than in the measured structure from which it began. The calculation leaves out thermal and zero-point expansion.", "The strongest bonds, judged by their lengths, form separate C₁₄H₁₄O₂Se₂ groups, and the shortest contact between those is H–O at 1.74 Å. Between atoms other than H it is O–O at 2.70 Å.", "No moments survive from a start with parallel spins.", "The band gap is indirect, from the zone-boundary point k = (0.5, 0.5, 0) to Γ. The least direct gap lies at the zone-boundary point k = (0.5, 0.5, 0). Here k is in the reciprocal axes of the conventional cell."]}, "run_times": {"relaxation_and_ground_state": ["The learned potential PET-MAD, first guess at the structure, which DFT may not use (64 atoms): 28 s on 4 vCPUs (Intel Xeon).", "r²SCAN+rVV10 single point, 2 runs (64 atoms, 18 k-points, spin-polarised): 35 to 41 s each on 16 vCPUs (Intel Xeon).", "r²SCAN+rVV10 relaxation, 4 runs (64 atoms): from 13 s (18 k-points, 2 steps) to 83 s (18 k-points, 13 steps) on 16 vCPUs (Intel Xeon), summing to 2.9 min.", "r²SCAN+rVV10 single point with band energies, 4 runs (64 atoms, 18 k-points): from 21 s (bands at 15 k-points) to 33 s (bands at 59 k-points) on 16 vCPUs (Intel Xeon), summing to 1.7 min.", "Together these used 96 vCPU-minutes."]}}